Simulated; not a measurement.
{"material": "amorphous SiO₂/largely crystalline HfO₂ with an oxide layer of 75% Dy and 25% Y", "family": "dipole layers between amorphous silica and largely crystalline hafnia", "design": {"dopant": "Y", "codopant": "Dy", "share": 75}, "added_cations_1e14_per_cm2": {"Dy": 5.44, "Y": 1.81}, "method": "Learned potentials made this structure. NEP89 quenched the two films, and PET-MAD relaxed them, and then, with every mass set to 25 u, melted the middle of the stack at 5000 K, held it at 3200 K for 4.5 ps, cooled it to 1400 K in 9 ps and then to 100 K, and relaxed it. r²SCAN in our DFT code at 500 eV (PAW, Γ point, dipole correction) then relaxed it for up to 12 steps, towards 0.12 eV/Å. Atoms tagged 0 stayed where the potentials put them, and those tagged 2 moved as one body. The undoped stacks' and crystalline oxides' values were calculated beforehand in our DFT code, with the same PAW files. A threshold shift is the vacuum step of a blank, which is the same stack with a layer of HfO₂, less this stack's. The learned potential is poor for open 4f shells, so it melted Y in place of Dy, and only the DFT relaxation tells the two apart. There Dy is trivalent, with its 4f electrons held in the core, so their levels are left out of the gap.", "check_against_measurements": "This method missed its check: for six elements, differences between mean shifts were 0.32 V off, where 0.25 was allowed and predicting no change gives 0.44. That supports a large change's direction, and not its size. The other quantities are unchecked. Measured with Dy alone, in other stacks: about −0.25 V from a 1 nm cap, of which an unknown share reached the interface (Van Elshocht et al., Journal of Vacuum Science and Technology B 27, 209, 2009). Measured with Y alone, in other stacks: −0.14 V for 0.1 nm of its oxide, and −0.22 V for 0.7 nm (Zheng et al., IEEE Transactions on Electron Devices, 2022).", "limits": "There is no silicon channel, gate metal or fixed charge, and the layer was put at the interface by hand. The potentials have no explicit long-range electrostatics. PET-MAD's energies favour large dipoles more than r²SCAN's do, so it probably exaggerates differences between layers. The slab's free faces can set its gap. The melt's height is fixed by an assumed volume for each oxide, which the added thickness mostly repeats.", "note": "This is one small glass. Its step scatters from glass to glass by 0.6 to 1.2 V, depending on the layer, so only the mean of many is a prediction. A state's shares are as our DFT code divides it among the atoms, and another division would give other shares.", "caution": "Some of these results are doubtful; see the notes after them.", "zero_of_the_shifts": "The blank only adds HfO₂ to HfO₂, which should shift nothing, yet its vacuum step lies 0.26 ± 0.05 V from that of the stack with no layer, for an unknown cause. So the zero of these shifts is unsure by about that much, and those from the blank were mostly more negative than the measured ones.", "threshold_shift_of_all_cells_V": {"mean": -0.321, "standard_error": 0.068, "cells": 128, "mean_from_the_stack_with_no_layer": -0.056}, "r2SCAN": {"vacuum_step_hafnia_less_silica_eV": -0.682, "slab_gap_eV": 3.999, "highest_filled_state_shares": {"O": 0.94, "Si": 0.0, "Hf": 0.03, "Dy": 0.02, "Y": 0.01}, "lowest_empty_state_shares": {"O": 0.4, "Si": 0.0, "Hf": 0.6, "Dy": 0.0, "Y": 0.0}, "threshold_shift_V": -0.732, "largest_force_left_eV_per_angstrom": 0.097, "dopants": {"Dy": {"effective_coordination_number": 5.51, "oxygen_bond_angstrom": 2.249, "share_of_its_oxygens_on_Si": 0.38, "share_of_its_oxygens_on_Hf": 0.62}, "Y": {"effective_coordination_number": 4.97, "oxygen_bond_angstrom": 2.25, "share_of_its_oxygens_on_Si": 0.38, "share_of_its_oxygens_on_Hf": 0.5}}, "Si_O_Si_bridges": 43, "oxygens_on_one_Si": 10, "O_O_bonds": 0}, "structure_from_the_learned_potentials": {"cell_angstrom": [10.5, 10.5, 29.0], "elements": "O O O O O Si Si O Si Si Si O Si Si O O O Si O Si Si O O Si Si Si O O O O O Si O O O O O O O O Si O O O Si O O O O O O O O Si O O O Si Si O Si Si Si O Si O Si O O O O O Hf O O O Hf O Hf O O O O O O O Hf O O O Hf Hf O O O O Hf O O O O O O Hf Hf O Hf O Hf O O Hf O O Hf Hf O O Hf O Hf O Hf O Hf O Hf O O Hf O Hf O O Hf O O O O O O O Hf Hf Dy O O O Dy O Dy Dy Dy O O O Y O O Y O O O Dy", "tags": "10101100000011110010110100110001001100111010000101011100101101001011011021122222121211221221222121211111111222211122211221121112221212122121121111111111111111111111", "positions_angstrom": [[9.943, 7.648, 10.738], [6.463, 9.793, 5.243], [8.387, 6.055, 12.197], [7.145, 3.904, 5.624], [5.86, 5.03, 12.482], [9.354, 0.853, 9.009], [5.062, 9.721, 6.081], [4.737, 3.018, 6.167], [2.286, 0.317, 6.16], [1.471, 7.931, 7.43], [6.609, 5.971, 8.516], [3.157, 4.156, 7.897], [2.136, 5.3, 12.155], [9.724, 6.125, 11.259], [1.268, 8.18, 9.011], [4.805, 2.831, 13.609], [5.326, 6.929, 8.142], [5.747, 4.28, 6.358], [0.48, 5.8, 12.243], [3.699, 2.698, 7.357], [0.449, 8.836, 10.229], [4.713, 3.021, 11.01], [3.79, 0.089, 5.524], [5.636, 3.354, 12.334], [8.681, 3.822, 6.192], [6.807, 9.943, 8.51], [9.991, 10.119, 9.86], [1.536, 9.373, 11.307], [4.597, 8.189, 5.971], [6.177, 4.528, 7.909], [0.676, 4.201, 8.536], [3.856, 2.034, 10.073], [8.748, 3.639, 7.812], [8.982, 10.395, 5.304], [1.988, 4.163, 13.326], [6.783, 5.885, 10.1], [1.889, 9.407, 6.872], [8.011, 6.479, 7.795], [9.674, 2.271, 9.768], [7.714, 0.698, 9.069], [2.139, 4.102, 9.216], [4.516, 2.015, 8.576], [7.11, 2.808, 12.077], [9.978, 0.842, 7.52], [9.97, 1.032, 5.904], [5.452, 10.163, 7.62], [8.366, 7.775, 5.481], [2.35, 2.635, 9.872], [2.732, 6.909, 7.177], [3.737, 8.364, 15.427], [0.962, 0.732, 5.296], [1.566, 6.862, 15.034], [3.596, 0.551, 10.605], [2.234, 8.012, 15.951], [9.45, 2.54, 5.545], [2.49, 1.681, 7.034], [6.236, 7.526, 12.095], [7.912, 9.303, 5.822], [5.75, 8.917, 11.312], [6.442, 9.054, 9.83], [9.066, 6.73, 6.536], [6.83, 6.058, 11.694], [4.341, 6.862, 6.832], [4.889, 5.607, 5.927], [3.074, 9.889, 11.614], [9.337, 5.275, 5.854], [9.727, 3.772, 9.093], [6.971, 7.274, 18.208], [0.046, 7.358, 6.866], [2.268, 5.087, 10.504], [9.442, 4.957, 10.163], [7.828, 9.237, 7.456], [9.632, 9.4, 22.217], [9.55, 7.729, 18.095], [6.909, 2.119, 19.238], [0.245, 0.65, 21.938], [6.963, 7.649, 23.308], [5.812, 2.4, 23.747], [4.372, 2.398, 22.228], [3.004, 9.391, 23.69], [9.495, 9.454, 20.083], [0.56, 5.9, 23.753], [9.266, 3.836, 17.896], [5.812, 5.903, 23.747], [6.468, 4.47, 18.324], [10.315, 1.591, 15.739], [6.964, 4.15, 23.313], [3.003, 5.894, 23.701], [4.266, 9.324, 20.082], [0.245, 4.148, 21.941], [9.629, 2.4, 22.22], [2.96, 7.604, 19.51], [2.967, 0.648, 21.742], [5.492, 4.148, 21.932], [3.004, 2.39, 23.706], [6.447, 6.779, 15.704], [9.631, 5.9, 22.216], [3.888, 2.45, 19.957], [0.56, 2.397, 23.757], [5.118, 2.43, 16.288], [9.221, 0.687, 17.807], [4.538, 0.541, 18.19], [1.076, 4.056, 16.244], [5.211, 2.665, 18.181], [8.154, 7.562, 16.437], [1.511, 1.06, 18.32], [8.614, 0.377, 15.627], [5.494, 7.646, 21.922], [4.375, 5.896, 22.227], [2.97, 7.636, 21.742], [8.251, 2.404, 23.685], [8.297, 7.789, 19.647], [6.849, 9.698, 16.706], [4.172, 5.942, 20.147], [1.712, 7.645, 23.327], [1.71, 4.145, 23.333], [8.22, 4.15, 21.728], [3.924, 4.296, 17.948], [5.372, 5.928, 17.298], [8.22, 0.654, 21.728], [6.961, 0.65, 23.311], [9.033, 5.822, 19.936], [3.007, 0.483, 19.572], [8.251, 9.4, 23.678], [2.841, 4.39, 19.674], [7.009, 9.52, 19.6], [8.291, 0.672, 19.603], [2.968, 4.138, 21.749], [0.561, 9.398, 23.754], [4.377, 9.396, 22.219], [9.356, 2.366, 20.128], [1.712, 0.646, 23.329], [2.796, 1.537, 15.241], [0.248, 7.65, 21.933], [8.12, 3.946, 19.471], [5.812, 9.4, 23.741], [8.252, 5.904, 23.68], [1.211, 3.728, 18.84], [8.222, 7.648, 21.726], [1.892, 7.536, 17.524], [9.352, 6.045, 16.034], [5.49, 0.65, 21.926], [0.273, 2.492, 17.49], [5.623, 9.284, 18.195], [3.228, 3.611, 15.3], [4.45, 7.597, 18.037], [4.3, 5.482, 15.656], [1.421, 9.436, 15.935], [7.882, 0.902, 12.511], [4.142, 8.704, 11.278], [4.667, 6.909, 14.11], [0.286, 5.295, 14.608], [0.226, 5.694, 17.984], [9.222, 9.025, 15.683], [1.638, 6.095, 19.674], [3.092, 10.39, 13.131], [4.816, 0.872, 14.668], [1.818, 9.305, 19.572], [3.214, 6.352, 12.62], [1.216, 0.405, 14.372], [7.086, 0.992, 14.526], [9.555, 0.317, 13.679], [6.154, 10.127, 12.26], [0.41, 9.53, 17.933]]}, "structure_after_r2SCAN": {"cell_angstrom": [10.5, 10.5, 29.0], "elements": "O O O O O Si Si O Si Si Si O Si Si O O O Si O Si Si O O Si Si Si O O O O O Si O O O O O O O O Si O O O Si O O O O O O O O Si O O O Si Si O Si Si Si O Si O Si O O O O O Hf O O O Hf O Hf O O O O O O O Hf O O O Hf Hf O O O O Hf O O O O O O Hf Hf O Hf O Hf O O Hf O O Hf Hf O O Hf O Hf O Hf O Hf O Hf O O Hf O Hf O O Hf O O O O O O O Hf Hf Dy O O O Dy O Dy Dy Dy O O O Y O O Y O O O Dy", "tags": "10101100000011110010110100110001001100111010000101011100101101001011011021122222121211221221222121211111111222211122211221121112221212122121121111111111111111111111", "positions_angstrom": [[9.907, 7.656, 10.711], [6.463, 9.793, 5.243], [8.375, 6.064, 12.179], [7.145, 3.904, 5.624], [5.853, 5.008, 12.451], [9.344, 0.862, 9.001], [5.062, 9.721, 6.081], [4.737, 3.018, 6.167], [2.286, 0.317, 6.16], [1.471, 7.931, 7.43], [6.609, 5.971, 8.516], [3.157, 4.156, 7.897], [2.174, 5.367, 12.036], [9.702, 6.13, 11.226], [1.247, 8.185, 9.0], [4.829, 2.706, 13.449], [5.326, 6.929, 8.142], [5.747, 4.28, 6.358], [0.487, 5.762, 12.139], [3.699, 2.698, 7.357], [0.412, 8.838, 10.206], [4.759, 3.074, 10.911], [3.79, 0.089, 5.524], [5.675, 3.335, 12.249], [8.681, 3.822, 6.192], [6.807, 9.943, 8.51], [9.952, 10.112, 9.837], [1.519, 9.39, 11.252], [4.597, 8.189, 5.971], [6.177, 4.528, 7.909], [0.676, 4.201, 8.536], [3.846, 2.064, 10.065], [8.748, 3.639, 7.812], [8.982, 10.395, 5.304], [2.123, 4.162, 13.126], [6.791, 5.879, 10.09], [1.889, 9.407, 6.872], [8.011, 6.479, 7.795], [9.677, 2.273, 9.762], [7.698, 0.72, 9.053], [2.144, 4.125, 9.194], [4.516, 2.015, 8.576], [7.161, 2.816, 11.996], [9.978, 0.842, 7.52], [9.97, 1.032, 5.904], [5.452, 10.163, 7.62], [8.366, 7.775, 5.481], [2.344, 2.672, 9.879], [2.732, 6.909, 7.177], [3.648, 8.281, 15.26], [0.962, 0.732, 5.296], [1.552, 6.626, 14.874], [3.566, 0.593, 10.606], [2.149, 7.856, 15.724], [9.45, 2.54, 5.545], [2.49, 1.681, 7.034], [6.181, 7.51, 12.046], [7.912, 9.303, 5.822], [5.716, 8.875, 11.221], [6.534, 9.014, 9.806], [9.066, 6.73, 6.536], [6.821, 6.05, 11.682], [4.341, 6.862, 6.832], [4.889, 5.607, 5.927], [3.102, 9.806, 11.481], [9.337, 5.275, 5.854], [9.726, 3.774, 9.089], [6.983, 7.045, 17.925], [0.046, 7.358, 6.866], [2.314, 5.175, 10.395], [9.404, 4.967, 10.13], [7.828, 9.237, 7.456], [9.745, 9.155, 21.874], [9.555, 7.571, 17.704], [7.005, 1.874, 18.911], [0.357, 0.405, 21.595], [7.076, 7.404, 22.965], [5.925, 2.155, 23.404], [4.485, 2.153, 21.885], [3.117, 9.146, 23.347], [9.597, 9.21, 19.748], [0.672, 5.655, 23.41], [9.308, 3.587, 17.569], [5.925, 5.658, 23.404], [6.528, 4.225, 18.053], [10.354, 1.385, 15.449], [7.077, 3.905, 22.97], [3.115, 5.649, 23.358], [4.391, 9.086, 19.745], [0.358, 3.903, 21.598], [9.742, 2.155, 21.877], [3.036, 7.376, 19.202], [3.08, 0.403, 21.399], [5.605, 3.903, 21.588], [3.116, 2.145, 23.363], [6.444, 6.561, 15.443], [9.743, 5.655, 21.873], [3.988, 2.212, 19.643], [0.673, 2.152, 23.414], [5.173, 2.245, 16.011], [9.302, 0.4, 17.488], [4.63, 0.309, 17.861], [1.114, 3.83, 15.995], [5.295, 2.435, 17.89], [8.183, 7.342, 16.074], [1.599, 0.828, 18.051], [8.662, 0.109, 15.297], [5.606, 7.401, 21.579], [4.488, 5.651, 21.884], [3.082, 7.391, 21.399], [8.364, 2.158, 23.342], [8.358, 7.554, 19.295], [6.935, 9.489, 16.436], [4.276, 5.695, 19.787], [1.825, 7.4, 22.984], [1.823, 3.9, 22.99], [8.333, 3.905, 21.385], [3.968, 4.035, 17.625], [5.417, 5.7, 17.06], [8.332, 0.409, 21.385], [7.074, 0.405, 22.968], [9.141, 5.587, 19.558], [3.122, 0.261, 19.254], [8.364, 9.155, 23.335], [2.897, 4.153, 19.349], [7.1, 9.285, 19.289], [8.362, 0.428, 19.273], [3.08, 3.892, 21.406], [0.674, 9.152, 23.411], [4.49, 9.151, 21.876], [9.463, 2.109, 19.772], [1.825, 0.401, 22.986], [2.8, 1.364, 14.99], [0.361, 7.405, 21.59], [8.193, 3.695, 19.149], [5.925, 9.155, 23.398], [8.365, 5.659, 23.337], [1.252, 3.504, 18.547], [8.335, 7.403, 21.382], [1.885, 7.424, 17.316], [9.352, 5.786, 15.778], [5.603, 0.405, 21.583], [0.314, 2.239, 17.214], [5.694, 9.033, 17.896], [3.273, 3.443, 15.112], [4.479, 7.378, 17.708], [4.273, 5.354, 15.444], [1.229, 9.213, 15.662], [7.859, 0.835, 12.289], [4.137, 8.673, 10.94], [4.629, 6.846, 13.998], [0.288, 5.043, 14.393], [0.255, 5.455, 17.695], [9.017, 8.705, 14.985], [1.724, 5.856, 19.356], [3.211, 10.136, 13.029], [4.844, 0.689, 14.434], [1.935, 9.098, 19.388], [3.171, 6.503, 12.455], [1.238, 0.222, 14.108], [7.142, 0.859, 14.309], [9.58, 0.244, 13.346], [6.031, 10.108, 12.175], [0.497, 9.31, 17.809]]}, "notes_on_the_results": {"known_limit": "Where our DFT code holds a lanthanide's 4f shell in the core, it uses pslibrary's PAW files with an added f projector. That projector was set by agreement with VASP, so a repeat in VASP isn't wholly independent. "}, "run_times": ["melt and quench of 2 cells with the learned potential PET-MAD, 64 runs (164 atoms): 2,912 to 4,964 s each on 4 vCPUs (AMD EPYC, Intel Xeon).", "r²SCAN relaxation in our DFT code, 128 runs (164 atoms): 131 to 1,145 s each on 16 vCPUs (AMD EPYC, Intel Xeon).", "HSE06 single point in our DFT code, 4 runs (164 atoms): 548 to 1,209 s each on 16 vCPUs (AMD EPYC, Intel Xeon)."]}